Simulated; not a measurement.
{"formula": "Ta4MoSe10", "space_group": "R3m", "property": "magnetic ground state among collinear orders", "method": {"name": "r²SCAN+rVV10", "program": "dft", "known_error": "On metals with no moment on V to Ni or in an f shell in our tests, it told rightly whether a magnet has a net moment or is an antiferromagnet in 4 of 7, gave moments to 7 of 18 that have no magnetic order, and made weak magnets' moments several times too large. Its competing phases and elements may have used any of our builds. Put on one zero, their energies agreed within 0.13 meV per atom in nine of ten, but about one magnetic run in fifty ended in another state."}, "notes": ["The moments are spins alone, and a site's is that within a sphere whose radius is about 0.4 of its atom's shortest bond.", "A label such as Ta1 counts that element's sites, in the structure's order.", "The values with spin–orbit coupling rest on a further run, with no atom moved and the spins started along c. All the others leave it out.", "The magnetic orders were compared without spin–orbit coupling, which is strong on Ta, and can change which is lowest."], "caution": "Some of these results are doubtful; see the notes after them.", "structure": {"cell": {"a": 3.427, "c": 97.103}, "sites": [["Ta", "3a", 0, 0, 0], ["Ta", "3a", 0, 0, 0.1993], ["Ta", "3a", 0, 0, 0.4004], ["Ta", "3a", 0, 0, 0.5996], ["Mo", "3a", 0, 0, 0.8], ["Se", "3a", 0, 0, 0.0498], ["Se", "3a", 0, 0, 0.0843], ["Se", "3a", 0, 0, 0.2491], ["Se", "3a", 0, 0, 0.2836], ["Se", "3a", 0, 0, 0.45], ["Se", "3a", 0, 0, 0.4833], ["Se", "3a", 0, 0, 0.6495], ["Se", "3a", 0, 0, 0.6839], ["Se", "3a", 0, 0, 0.8488], ["Se", "3a", 0, 0, 0.8832]], "relaxed_in": "r²SCAN+rVV10", "starting_structure": "a calculated one from the Materials Project"}, "values": {"magnetic_order": "ferromagnetic", "kind_of_order_is_decided_in_this_method": false, "net_moment_μB_per_formula_unit": 2.86, "magnetisation_T": 0.1, "site_moments_μB": {"Ta1": 0.37, "Ta2": 0.35, "Ta3": 0.35, "Ta4": 0.37}, "spin_polarisation_at_fermi_level_percent": -36, "with_spin_orbit": {"sizes_of_spin_moments_μB": {"Ta": 0.32}, "net_spin_moment_μB_per_formula_unit": 2.56}, "without_it_on_the_same_k_points": {"sizes_of_spin_moments_μB": {"Ta": 0.35}, "net_spin_moment_μB_per_formula_unit": 2.79}, "list_of_orders": [{"order": "parallel spins", "energy_meV_per_magnetic_atom": 0}, {"order": "spins opposed in none of the Ta2–Ta4 pairs at 6.80 Å, none of the Ta1–Ta3 pairs at 6.80 Å, none of the Ta1–Ta4 pairs at 6.80 Å and all of the Ta2–Ta3 pairs at 13.00 Å", "energy_meV_per_magnetic_atom": 0.0}, {"order": "spins opposed in none of the Ta2–Ta4 pairs at 6.80 Å, none of the Ta1–Ta3 pairs at 6.80 Å, all of the Ta1–Ta4 pairs at 6.80 Å and all of the Ta2–Ta3 pairs at 13.00 Å", "energy_meV_per_magnetic_atom": 0.1}]}, "ground_state": {"method": "r²SCAN+rVV10", "program": "dft", "energy_above_hull_meV_per_atom": 11}, "notes_on_the_results": {"notes": ["By their coarse meshes of k-points, the list's energies can be several meV off.", "The polarisation is averaged over about 0.1 eV, and is negative since it favours the minority spin.", "The crystal lies 11 meV per atom above another structure of this formula, one from the Materials Project in space group Cm.", "The magnetic order is undecided, since the lowest states are too close to rank with confidence. One of them has opposed spins and no net moment, and the values are for another. DFT often gives a metal weak moments that the real one lacks, so this one's may not be real.", "This is the lowest state found from 32 collinear starts. The list's distances and energies, per Ta, are from rougher runs with fewer k-points, on the structure relaxed from parallel spins. With the two compared states relaxed and with the full k-points, the best other state lies within 0.1 meV per Ta of it. The list leaves out further states, from +0.2 up."]}}